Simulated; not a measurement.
{"formula": "Cr2MnCo5", "space_group": "I4/mmm", "property": "electric field gradients and quadrupole couplings", "method": {"name": "r²SCAN", "program": "dft", "known_error": "In our tests on 74 crystals, none a known magnet or with a U, 83 quadrupole couplings lay typically 10% from the measured ones, but small ones can be far off, and in four salts with nearly degenerate d orbitals Fe's Mössbauer splittings were mostly 1.6 to 3 times too large."}, "notes": ["The gradients are for atoms at rest. Vzz is the tensor's principal value of largest size. A coupling is the size of eQVzz/h, for the isotope's tabulated quadrupole moment Q (Stone, IAEA, INDC(NDS)-0833, 2021). A site's number counts its element's sites in the structure's order.", "The gradients are those of the magnetic state, whose order, uneven filling of the orbitals or slight distortion can give a site a gradient or an asymmetry that the structure's symmetry forbids. Where it makes a site's atoms differ, the largest is given. An NQR line leaves out the hyperfine field of that order, which would split it.", "The remaining notes are on the crystal's structure and ground state.", "r²SCAN puts the magnetic metals Cr, Fe and Co too low in energy beside many of their compounds, so one that has been made can seem unstable, most of all where that element is among its competing phases.", "r²SCAN can give a metal moments that are too large, or that the real one lacks, and can choose the wrong order."], "caution": "Some of these results are doubtful; see the notes after them.", "values": {"sites": {"Cr": {"Vzz_1e21_V_per_m2": -3.05, "asymmetry": 0.0, "isotope": "53Cr", "quadrupole_coupling_size_MHz": 11.1, "highest_NQR_line_MHz": 5.53}, "Mn": {"Vzz_1e21_V_per_m2": 0.34, "asymmetry": 0.0, "isotope": "55Mn", "quadrupole_coupling_size_MHz": 2.69, "highest_NQR_line_MHz": 0.806}, "Co1": {"Vzz_1e21_V_per_m2": 0.09, "asymmetry": 0.0, "Vzz_axis": "along c", "isotope": "59Co", "quadrupole_coupling_size_MHz": 0.954, "highest_NQR_line_MHz": 0.204}, "Co2": {"Vzz_1e21_V_per_m2": 7.07, "asymmetry": 0.13, "Vzz_axis": "at right angles to c", "isotope": "59Co", "quadrupole_coupling_size_MHz": 71.8, "highest_NQR_line_MHz": 15.4}}}, "structure": {"cell": {"a": 3.495, "c": 15.501}, "sites": [["Cr", "4e", 0, 0, 0.2474], ["Mn", "2a", 0, 0, 0], ["Co", "2b", 0, 0, 0.5], ["Co", "8g", 0, 0.5, 0.1227]], "relaxed_in": "r²SCAN", "starting_structure": "a calculated one from the Alexandria database"}, "ground_state": {"method": "r²SCAN", "program": "dft", "energy_above_hull_meV_per_atom": 171, "magnetic_order": "antiferromagnetic"}, "notes_on_the_results": {"notes": ["At Co1, a coarser mesh of k-points changes the gradient by 13%.", "By Löwdin's projections, Co1's d orbitals hold 7.75 electrons, and dxy + dx²−y² − (dxz + dyz)/2 − dz² is +0.04, with z along the axis of Vzz; Co2's d orbitals hold 7.75 electrons, and dxy + dx²−y² − (dxz + dyz)/2 − dz² is +0.21, with z along the axis of Vzz. These counts move charge from anions to cations, so they compare only between sites with like neighbours, and to about 0.03 electron. A positive imbalance makes Vzz more positive, but uneven p orbitals, which aren't counted, often outweigh it.", "At Cr and Mn, a coarser mesh of k-points may change the gradient by up to a quarter, or by 0.04 × 10²¹ V/m² where it is small."]}, "run_times": {"this_property": ["r²SCAN single point with electric field gradients, 2 runs (16 atoms, spin-polarised): 39 s (484 k-points) and 2.2 min (972 k-points) on 16 vCPUs (AMD EPYC).", "r²SCAN single point (16 atoms, 484 k-points, spin-polarised): 73 s on 16 vCPUs (AMD EPYC).", "Together these used 65 vCPU-minutes."]}}